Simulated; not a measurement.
{"material": "amorphous In₀.₇Ga₀.₃O₁.₅ on GaN", "family": "amorphous insulators on GaN and silicon carbide", "design": {"channel": "GaN", "host": "In", "guest": "Ga", "share": 0.3, "nitrogen": 0}, "what": "one cell of amorphous In₀.₇Ga₀.₃O₁.₅", "formula": "Ga15In35O75", "method": "Quenched from the melt with the learned potential PET-MAD, which also gave the vibrations, and relaxed with its cell in r²SCAN (our DFT code). The gap with vibrations is from one snapshot, so its difference from the gap at rest is noisy. A gap is at Γ. It passes over one filled level for every 20 anions, and up to as many empty ones that are spread over fewer than ten atoms. The optical permittivity is from r²SCAN in VASP.", "check_against_measurements": {"summary": "Barriers for holes were compared with 18 photoemission values from three groups, mostly of simple oxides on GaN. A change of insulator within one group's values was 0.63 eV off, against 1.03 eV for predicting no change, but among the metal oxides alone it was hardly better than predicting no change. Barriers for electrons failed the same check (1.6 eV off, no better than no change), and oxynitrides, the interface's own dipole and the other properties are unchecked.", "properties": {"barrier for holes": {"bar": "missed, with an error in a change of 0.63 eV, where 0.5 was allowed and predicting no change gives 1.03", "least_change_taken_as_resolved": "0.65 eV"}}, "failed": {"barrier for electrons": "an error in a change of 1.63 eV, against a bar of 0.50 and 1.60 for predicting no change"}}, "known_limit": "Against 12 measured cases on GaN and SiC, ten of this method's conduction edges were within about 0.8 eV, as often high as low. MgO's was about 3 eV too low, and that of an oxide of Al and Ti 1.5 eV too high. So a change in the barrier for electrons between insulators was no better than predicting none.", "caveats": ["By our own rule, a cell is partly crystallised if its cations' strongest Bragg peak is over half a perfect crystal's. Glassy ones have 0.15 to 0.4 of it, and some lie between.", "The hybrid's gaps of these glasses can miss those of real films by about 2 eV either way. Silica's is 9.9 eV against a measured 8.9 (Afanas'ev and Stesmans, 2000), and MgO's barriers on GaN are 2.3 eV for holes and 0.1 for electrons, against a measured 1.2 and 2.8 (Supardan and colleagues, 2019)."], "quench_ps": 13.8, "partly_crystallised": false, "density_g_cm3": 5.945, "optical_permittivity_zz": 4.03, "gap_ev": {"r2scan": 1.711, "hse06": 2.716, "dielectric_dependent_pbe0": 3.42, "dielectric_dependent_pbe0_with_vibrations": 3.202}, "cations": {"Ga": {"anions_around": 4.4, "median_bond_angstrom": 1.877}, "In": {"anions_around": 5.229, "median_bond_angstrom": 2.145}}, "largest_force_left_ev_angstrom": 0.029, "structure_from_learned_potential": {"lattice_angstrom": [[12.033, 0.0, 0.0], [0.0, 12.033, 0.0], [0.0, 0.0, 12.033]], "sites_fractional": [["O", 0.4407, 0.3456, 0.4395], ["O", 0.7023, 0.166, 0.5065], ["O", 0.8855, 0.0088, 0.4781], ["O", 0.5187, 0.6522, 0.915], ["In", 0.2392, 0.2177, 0.5857], ["In", 0.7391, 0.2319, 0.7132], ["Ga", 0.7855, 0.6697, 0.3012], ["In", 0.1941, 0.7156, 0.0095], ["O", 0.6321, 0.9145, 0.5145], ["O", 0.4966, 0.7923, 0.2877], ["In", 0.3436, 0.8617, 0.2031], ["In", 0.4477, 0.8199, 0.9211], ["In", 0.2361, 0.1376, 0.2527], ["O", 0.6551, 0.7312, 0.1006], ["O", 0.4905, 0.2445, 0.161], ["O", 0.9158, 0.1302, 0.3084], ["O", 0.7564, 0.6556, 0.7944], ["Ga", 0.2206, 0.6877, 0.7672], ["In", 0.1029, 0.5136, 0.6171], ["Ga", 0.1272, 0.3943, 0.396], ["O", 0.9064, 0.5634, 0.6292], ["In", 0.2471, 0.775, 0.4821], ["In", 0.8514, 0.5103, 0.7976], ["Ga", 0.4724, 0.6689, 0.6688], ["O", 0.3648, 0.0188, 0.2739], ["Ga", 0.8585, 0.4602, 0.5055], ["In", 0.3794, 0.4901, 0.5069], ["In", 0.8644, 0.2038, 0.4583], ["O", 0.3488, 0.9559, 0.8713], ["O", 0.8523, 0.6125, 0.43], ["O", 0.6205, 0.3065, 0.3297], ["O", 0.3796, 0.8954, 0.4923], ["O", 0.7161, 0.4043, 0.7807], ["In", 0.522, 0.7919, 0.4566], ["O", 0.4648, 0.8736, 0.0834], ["In", 0.9996, 0.2884, 0.6698], ["O", 0.4101, 0.5457, 0.3275], ["O", 0.0147, 0.4447, 0.7645], ["Ga", 0.619, 0.4405, 0.6663], ["In", 0.4778, 0.1842, 0.7508], ["O", 0.8971, 0.2028, 0.7785], ["O", 0.3393, 0.6387, 0.0973], ["O", 0.6241, 0.8734, 0.8742], ["In", 0.9329, 0.2814, 0.2177], ["In", 0.8491, 0.9429, 0.3125], ["In", 0.696, 0.0295, 0.9212], ["In", 0.9611, 0.0582, 0.8327], ["O", 0.0195, 0.2099, 0.0865], ["In", 0.062, 0.0516, 0.4182], ["O", 0.5009, 0.1184, 0.4488], ["O", 0.4792, 0.0246, 0.6852], ["O", 0.6562, 0.5792, 0.3179], ["O", 0.9328, 0.5299, 0.9608], ["O", 0.9953, 0.9595, 0.6983], ["O", 0.9317, 0.9102, 0.1605], ["O", 0.854, 0.3665, 0.3697], ["O", 0.1249, 0.6742, 0.5591], ["O", 0.6814, 0.0309, 0.2975], ["In", 0.2554, 0.0795, 0.9383], ["O", 0.8333, 0.5745, 0.1897], ["In", 0.7309, 0.4326, 0.2606], ["In", 0.6804, 0.7092, 0.9347], ["In", 0.1481, 0.3321, 0.1014], ["O", 0.175, 0.4146, 0.9463], ["O", 0.2447, 0.5417, 0.717], ["O", 0.0397, 0.1801, 0.531], ["O", 0.2319, 0.8232, 0.6883], ["Ga", 0.8626, 0.9429, 0.6145], ["O", 0.3605, 0.2086, 0.8854], ["O", 0.2014, 0.8641, 0.0961], ["O", 0.3028, 0.3978, 0.1635], ["O", 0.1444, 0.536, 0.3505], ["O", 0.2578, 0.1822, 0.0845], ["O", 0.0178, 0.4261, 0.1635], ["In", 0.0803, 0.8246, 0.2211], ["O", 0.6016, 0.7269, 0.6023], ["O", 0.3878, 0.6703, 0.5319], ["O", 0.8441, 0.317, 0.5936], ["In", 0.6482, 0.1776, 0.1931], ["Ga", 0.5671, 0.2627, 0.4742], ["O", 0.1147, 0.012, 0.2576], ["O", 0.5868, 0.292, 0.6313], ["Ga", 0.0697, 0.5081, 0.8935], ["O", 0.6306, 0.1615, 0.8309], ["O", 0.524, 0.4934, 0.1204], ["O", 0.1187, 0.9031, 0.4975], ["O", 0.0791, 0.6592, 0.1288], ["In", 0.7591, 0.6583, 0.6056], ["In", 0.9959, 0.0439, 0.0851], ["Ga", 0.4378, 0.5538, 0.0011], ["O", 0.2419, 0.0446, 0.6722], ["In", 0.9787, 0.719, 0.4882], ["Ga", 0.3764, 0.0336, 0.4274], ["Ga", 0.6369, 0.0447, 0.4436], ["Ga", 0.9615, 0.5572, 0.113], ["O", 0.7042, 0.4982, 0.5533], ["O", 0.1281, 0.2767, 0.2952], ["O", 0.102, 0.6576, 0.8647], ["In", 0.6092, 0.9057, 0.6922], ["Ga", 0.3526, 0.9382, 0.7162], ["O", 0.2508, 0.1228, 0.4392], ["O", 0.1573, 0.2728, 0.7283], ["In", 0.2836, 0.3778, 0.8014], ["O", 0.8589, 0.7958, 0.586], ["O", 0.3118, 0.7135, 0.8862], ["O", 0.4537, 0.8076, 0.732], ["O", 0.9639, 0.8029, 0.3438], ["O", 0.0946, 0.0309, 0.9364], ["Ga", 0.1345, 0.9394, 0.6449], ["In", 0.2581, 0.5731, 0.2368], ["O", 0.2377, 0.7598, 0.3054], ["O", 0.7323, 0.8127, 0.2999], ["O", 0.4847, 0.5171, 0.6628], ["In", 0.5354, 0.6388, 0.2111], ["O", 0.3709, 0.2921, 0.6728], ["O", 0.7688, 0.2981, 0.1553], ["In", 0.3962, 0.2972, 0.0334], ["In", 0.4594, 0.384, 0.2659], ["In", 0.62, 0.8899, 0.1738], ["O", 0.016, 0.4144, 0.5072], ["O", 0.4064, 0.4287, 0.9204], ["O", 0.2281, 0.3981, 0.5197], ["O", 0.7596, 0.9957, 0.7135], ["O", 0.6449, 0.0394, 0.0843], ["O", 0.8606, 0.0227, 0.9618]]}, "structure_after_r2scan": {"lattice_angstrom": [[12.387, -0.253, 0.14], [-0.253, 11.47, -0.279], [0.14, -0.279, 12.328]], "sites_fractional": [["O", 0.4318, 0.3439, 0.4663], ["O", 0.6753, 0.1443, 0.4887], ["O", 0.8955, 0.0248, 0.4712], ["O", 0.5331, 0.6696, 0.8775], ["In", 0.2302, 0.202, 0.5995], ["In", 0.7382, 0.2187, 0.7074], ["Ga", 0.8064, 0.6951, 0.3063], ["In", 0.2002, 0.723, 0.0118], ["O", 0.6008, 0.8836, 0.4958], ["O", 0.5032, 0.7879, 0.2672], ["In", 0.3598, 0.8478, 0.1885], ["In", 0.4663, 0.8517, 0.91], ["In", 0.2192, 0.122, 0.2666], ["O", 0.6597, 0.7411, 0.0808], ["O", 0.4892, 0.2701, 0.1642], ["O", 0.8516, 0.1307, 0.2788], ["O", 0.7882, 0.6653, 0.804], ["Ga", 0.2428, 0.6811, 0.7792], ["In", 0.099, 0.5206, 0.6277], ["Ga", 0.1382, 0.3908, 0.4126], ["O", 0.9062, 0.5557, 0.6378], ["In", 0.2496, 0.711, 0.4565], ["In", 0.8592, 0.506, 0.805], ["Ga", 0.5129, 0.6689, 0.7236], ["O", 0.3431, 0.005, 0.276], ["Ga", 0.8622, 0.4608, 0.5071], ["In", 0.3679, 0.4623, 0.5844], ["In", 0.8279, 0.1942, 0.4378], ["O", 0.3538, 0.9684, 0.869], ["O", 0.8533, 0.6189, 0.4368], ["O", 0.6084, 0.3124, 0.3481], ["O", 0.3612, 0.8585, 0.4729], ["O", 0.7227, 0.4032, 0.7716], ["In", 0.4993, 0.746, 0.4338], ["O", 0.4759, 0.8973, 0.072], ["In", 0.9919, 0.2911, 0.6555], ["O", 0.4368, 0.5533, 0.2909], ["O", 0.0225, 0.4451, 0.7657], ["Ga", 0.6305, 0.4361, 0.6625], ["In", 0.4757, 0.1925, 0.7694], ["O", 0.8938, 0.2207, 0.7762], ["O", 0.3392, 0.6642, 0.0948], ["O", 0.6345, 0.8934, 0.8603], ["In", 0.9049, 0.2853, 0.2018], ["In", 0.8825, 0.9537, 0.2875], ["In", 0.7167, 0.0515, 0.9167], ["In", 0.0091, 0.1088, 0.8215], ["O", 0.0062, 0.1996, 0.0933], ["In", 0.0703, 0.0408, 0.4508], ["O", 0.4741, 0.0994, 0.4617], ["O", 0.4761, 0.0307, 0.6881], ["O", 0.6608, 0.6097, 0.3165], ["O", 0.935, 0.5214, 0.9657], ["O", 0.0046, 0.9863, 0.6874], ["O", 0.9512, 0.8906, 0.1365], ["O", 0.8478, 0.3668, 0.3713], ["O", 0.117, 0.6744, 0.5567], ["O", 0.6079, 0.0363, 0.2809], ["In", 0.2652, 0.0566, 0.9812], ["O", 0.8383, 0.582, 0.1986], ["In", 0.7268, 0.4478, 0.2918], ["In", 0.692, 0.7319, 0.92], ["In", 0.1421, 0.32, 0.1206], ["O", 0.1511, 0.3879, 0.9595], ["O", 0.2531, 0.5411, 0.7055], ["O", 0.0667, 0.1919, 0.5388], ["O", 0.2233, 0.8202, 0.7183], ["Ga", 0.8727, 0.9663, 0.6126], ["O", 0.3665, 0.2155, 0.9131], ["O", 0.2155, 0.8872, 0.0904], ["O", 0.2947, 0.403, 0.1602], ["O", 0.1961, 0.5354, 0.3733], ["O", 0.2428, 0.1702, 0.1093], ["O", 0.0132, 0.4267, 0.1726], ["In", 0.0896, 0.8253, 0.2178], ["O", 0.6287, 0.7349, 0.6514], ["O", 0.3917, 0.634, 0.517], ["O", 0.839, 0.2999, 0.5802], ["In", 0.6353, 0.1876, 0.1942], ["Ga", 0.5506, 0.2462, 0.4848], ["O", 0.0813, 0.0045, 0.2856], ["O", 0.5812, 0.2811, 0.6366], ["Ga", 0.0691, 0.4953, 0.9045], ["O", 0.63, 0.1694, 0.8346], ["O", 0.5141, 0.5154, 0.0583], ["O", 0.107, 0.8801, 0.504], ["O", 0.0817, 0.6604, 0.1225], ["In", 0.7746, 0.6646, 0.6199], ["In", 0.9853, 0.0277, 0.0471], ["Ga", 0.4224, 0.5928, 0.9671], ["O", 0.2463, 0.028, 0.6557], ["In", 0.9843, 0.735, 0.4827], ["Ga", 0.3549, 0.0065, 0.426], ["Ga", 0.5997, 0.0182, 0.4251], ["Ga", 0.9592, 0.5574, 0.1167], ["O", 0.7096, 0.498, 0.5509], ["O", 0.1355, 0.2784, 0.3021], ["O", 0.1251, 0.6442, 0.8747], ["In", 0.6053, 0.9174, 0.6724], ["Ga", 0.3494, 0.9367, 0.7172], ["O", 0.2423, 0.1075, 0.4439], ["O", 0.1323, 0.2344, 0.7514], ["In", 0.2599, 0.3347, 0.8338], ["O", 0.8692, 0.8106, 0.5868], ["O", 0.333, 0.7108, 0.8963], ["O", 0.4459, 0.8096, 0.7272], ["O", 0.9563, 0.7891, 0.3278], ["O", 0.1086, 0.0336, 0.927], ["Ga", 0.1333, 0.915, 0.6491], ["In", 0.2775, 0.5708, 0.2295], ["O", 0.2352, 0.7529, 0.2873], ["O", 0.7486, 0.8402, 0.2831], ["O", 0.5029, 0.5144, 0.6842], ["In", 0.5583, 0.6308, 0.1844], ["O", 0.3556, 0.2911, 0.6926], ["O", 0.748, 0.324, 0.1624], ["In", 0.4142, 0.3495, 0.0412], ["In", 0.453, 0.3772, 0.3023], ["In", 0.6265, 0.9002, 0.1658], ["O", 0.0159, 0.4224, 0.504], ["O", 0.3707, 0.4525, 0.9103], ["O", 0.2146, 0.381, 0.5438], ["O", 0.7519, 0.0241, 0.6806], ["O", 0.6834, 0.0531, 0.0802], ["O", 0.8798, 0.0297, 0.9181]]}, "run_times": ["r²SCAN and HSE06 on the channel's crystal in our DFT code (4 atoms): 11 s on 16 vCPUs (Intel Xeon).", "melt, quench and vibrations of the glass with PET-MAD, 6 runs (125 atoms): 2,490 to 2,664 s each on 4 vCPUs (AMD EPYC).", "r²SCAN relaxation of the glass in our DFT code, 6 runs (125 atoms): 213 to 1,083 s each on 16 vCPUs (AMD EPYC, Intel Xeon).", "levels of the glass in our DFT code, once with HSE06 and twice with dielectric-dependent PBE0, 6 runs (125 atoms): 393 to 873 s each on 16 vCPUs (AMD EPYC, Intel Xeon).", "melt and quench of the insulator on the channel with PET-MAD, 10 runs (302 atoms): 682 to 2,170 s each on 16 vCPUs (AMD EPYC, Intel Xeon).", "r²SCAN relaxation of the stack in our DFT code, 10 runs (392 atoms): 520 to 2,095 s each on 16 vCPUs (AMD EPYC, Intel Xeon)."]}